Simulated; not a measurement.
{"formula": "C14H22", "space_group": "P2_1/c", "property": "orbital make-up of the electronic states", "method": {"name": "r²SCAN+rVV10, with Löwdin's projections of the states", "program": "our DFT code", "known_error": "In our tests on 61 crystals, our DFT code and VASP agreed within 0.05 eV on a centre and 1 point on a share nine times in ten, but another choice of orbitals often changes a share by 10 to 60% of itself, and typically moves a centre by 0.1 eV, or by 0.3 for an early metal's d and 0.7 for a metal's p."}, "notes": ["Our DFT code projects the states on free atoms' orbitals, made orthogonal by Löwdin's method, and our own script averages over energy, so counts and shares are approximate.", "A shell's centre is the mean energy of the middle 80% of its filled states, over all its element's atoms, and its marks are the means around their 10% and 90% points. Its count includes its share of the bonds, so a formally empty shell has one too.", "Energies are from the valence-band top, and states are counted down to −12 eV, or −17 for C 2p. A shell may have gaps between its marks, so its centre is a mean and needn't be a level. Weight in a distant band can pull a mark far out, and the centre too.", "The shares of the highest filled and the lowest empty state are means over any states that are degenerate with them. Those within 0.3 eV can differ, since a flatter band nearby can outweigh that state.", "The rest of the states lies in shells that aren't named, such as most elements' outer s, or in no orbital, as between the atoms.", "The remaining notes are on the crystal's structure and ground state.", "In a crystal of molecules, the gap in r²SCAN+rVV10 was typically 35 to 45% narrower than by G₀W₀ in our tests."], "values": {"filled_shells": {"C 2p": {"electrons_per_atom": 3.2, "centre_eV": -4.38, "lower_mark_eV": -10.2, "upper_mark_eV": -1.3}, "H 1s": {"electrons_per_atom": 0.7, "centre_eV": -4.99, "lower_mark_eV": -11.1, "upper_mark_eV": -2.3}}, "shares_within_0.3_eV_of_the_valence_band_top_percent": {"C 2p": 95, "H 1s": 3, "the rest": 2}, "shares_within_0.3_eV_of_the_conduction_band_bottom_percent": {"C 2p": 89, "H 1s": 2, "the rest": 8}, "shares_of_the_highest_filled_state_percent": {"C 2p": 96, "H 1s": 3, "the rest": 1}, "shares_of_the_lowest_empty_state_percent": {"C 2p": 89, "H 1s": 2, "the rest": 9}}, "structure": {"cell": {"a": 6.209, "b": 9.784, "c": 10.804, "beta": 118.93}, "sites": [["C", "4e", 0.0493, 0.0977, 0.1086], ["C", "4e", 0.1136, 0.7376, 0.2568], ["C", "4e", 0.1097, 0.2025, 0.2252], ["C", "4e", 0.1896, 0.5529, 0.4825], ["C", "4e", 0.2016, 0.1655, 0.689], ["C", "4e", 0.2368, 0.0426, 0.0879], ["C", "4e", 0.312, 0.1469, 0.3672], ["H", "4e", 0.0608, 0.6883, 0.6715], ["H", "4e", 0.0634, 0.1248, 0.5868], ["H", "4e", 0.1845, 0.6469, 0.2292], ["H", "4e", 0.2383, 0.0886, 0.7702], ["H", "4e", 0.2621, 0.7173, 0.8526], ["H", "4e", 0.255, 0.051, 0.3945], ["H", "4e", 0.3433, 0.5928, 0.4726], ["H", "4e", 0.3714, 0.1826, 0.6844], ["H", "4e", 0.3477, 0.221, 0.4506], ["H", "4e", 0.4255, 0.0742, 0.156], ["H", "4e", 0.4845, 0.1289, 0.3658]], "relaxed_in": "r²SCAN+rVV10", "starting_structure": "a measured one from the Crystallography Open Database"}, "ground_state": {"method": "r²SCAN+rVV10", "program": "our DFT code", "energy_above_hull_meV_per_atom": 66, "magnetic_order": "none"}, "notes_on_the_results": {"notes": ["The remaining notes are on the crystal's structure and ground state.", "Its volume ends 7% smaller than in the measured structure from which it began. The calculation leaves out thermal and zero-point expansion."]}, "run_times": {"this_property": ["Our DFT code, r²SCAN+rVV10 single point with density of states (72 atoms, 36 k-points, 324-point k-mesh for the density of states): 73 s on 16 vCPUs (AMD EPYC)."]}}